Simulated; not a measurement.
{"reaction": "[WO₄]²⁻ + HF ⇌ [WO₃F(OH)]²⁻", "what": "Exchange of hydroxide, oxide or water for HF, to give W(VI) with 1 × fluoride, at a net charge of −2", "ligand": {"name": "fluoride", "as_a_neutral_molecule": "HF", "SMILES_without_its_movable_protons,_and_with_its_donors_numbered": "[F-:1]"}, "about": "An equilibrium in water at 25 °C and infinite dilution, of the sort that decides what wet etches, cleans and polishes dissolve and keep in solution. A complex here has one central atom, and is given in its lowest form found, with whatever number of bound waters that has. Ions and ligands are crossed to fill series, so many of these species would really precipitate, polymerise or react further, or form too slowly to be seen, and none of that is considered.", "series": ["Exchange of hydroxide, oxide or water for HF, to give M(VI) with 1 × fluoride, at a net charge of −2", "Exchange of hydroxide, oxide or water for L, with a charge of 0, to give W(VI) with 1 × L, at a net charge of −2", "Exchange of hydroxide, oxide or water for HF, to give W(VI) with n × fluoride, at a net charge of −2", "Exchange of hydroxide, oxide or water for HF, to give W(VI) with 1 × fluoride, at a net charge of q"], "method": {"solvent": "There are two models of the water, both inside a continuum. The fuller one gives each solute 12 explicit outer waters, beyond any that are bound to its centre. The other has no outer waters. The continuum has no hydrogen bonds, and hydrates small or highly charged ions too weakly, so without outer waters a reaction that neutralises charge is often too favourable by many powers of ten.", "structures": "The learned potential OrbMol-v2, with a cheap continuum and corrections from DFT, searched the number of bound waters, the donors, the protons' places, the shape and the conformation. The lowest forms were then relaxed in B3LYP-D4 by PySCF, in C-PCM water with SMD's radii, with def2-SVP on H to F, def2-TZVP on heavier atoms (less the main groups' f functions), and diffuse functions on N, chalcogens and halogens. They were ranked by their free energy in ωB97M-V, the main method, less 8 kJ/mol for each bound water, which is our estimate of its gain from outer waters. The lowest was given outer waters, as were any close second and any likely form with one or two more bound waters, which may last only among outer ones. The lowest of those was then taken, by that method and the potential's vibrations, or by DFT's own where those were in doubt. It's used in every method. The model with no outer waters uses the form from which that cluster was begun, which needn't be its own lowest. Except under its clusters, a species is described below as it is with no outer waters.", "outer_waters": "The learned potential searched about 250 arrangements of the outer waters on that form, and B3LYP-D4 relaxed the whole of the likeliest cluster in which the solute keeps its protons and ligands. Its vibrations are from one-sided differences of DFT's forces, less the potential's estimate of their anharmonic error. A solute X has the chemical potential of X(H₂O)₁₂, less that of (H₂O)₁₂ at a twelfth of the liquid's concentration. One minimum so stands for the liquid's many arrangements. Bound waters may come off as it relaxes, which leaves more than 12 outer ones, and those further ones are subtracted at water's own chemical potential. The solute's conformation isn't searched again among the waters, so it may keep an inner hydrogen bond that they would really open. A free ligand, or an ion with only water's ligands, usually has the mean of two or three independent searches. Any CCSD(T) value with outer waters is ωB97M-V's, plus what CCSD(T) changes in the reaction without them, in which each proton is for this counted as H₃O⁺ less H₂O. There is none if a species has another form among the waters.", "free_energies": "All methods share the terms for nuclear motion: a rigid rotor with B3LYP-D4's unscaled harmonic vibrations, from differences of its forces, with Grimme's free-rotor entropy for modes under about 100 cm⁻¹. Small imaginary wavenumbers, which waters' nearly free turns often give, count as real. The terms include the spin's multiplicity and the symmetry number, which for a complex and its clusters is that of its donors on the nearest ideal polyhedron, halved if it's chiral and its ligand isn't. A linear complex has the whole molecule's, if that is larger. Other forms, conformers and orbital degeneracy aren't counted. Solutes are at 1 mol/L, and water is the pure liquid.", "stand_ins": "So it searched again, with a closed-shell element standing in for the centre, for the forms and outer waters of [WO₄]²⁻, and for the forms and outer waters of [WO₃F(OH)]²⁻. DFT relaxed both results with the real element, and the second was taken if it was clearly lower or a new form.", "energies": "Final energies are single points by PySCF, in the def2-TZVPD basis with density fitting, in SMD's continuum of water at 25 °C, with SMD18's radii for Br and I and at least 2 Å for each metal. Elements past Kr have def2's scalar-relativistic core potentials, and there is no other relativity, no spin–orbit coupling and no counterpoise correction. The second continuum is C-PCM, with 1.2 times the van der Waals radii (1.32 Å for H, and at least 2.4 Å for metals) and no surface tensions. The values in a vacuum are on the same structures. There most ions with two or more negative charges don't bind their last electrons, which only the basis holds in. CCSD(T) is a composite estimate of its basis limit in a vacuum, with ωB97M-V's solvation energy added: Hartree–Fock in quadruple zeta, MP2's correlation extrapolated from triple and quadruple zeta (both by PySCF), and Psi4's DLPNO-CCSD(T) less its local MP2 in triple zeta, with its normal cut-offs, but for a tight one on pairs and looser ones on triples. The bases are jun-cc-pV(n+d)Z for H, B to F and Al to Cl, cc-pwCVnZ for the d block, and aug-cc-pwCVnZ less its highest diffuse shell for the heavier p block, with core potentials from Cu on. The d block's outer cores and the heavier p block's d shells are correlated, and other cores are frozen. On 14 small reactions of ours, the local approximation was 0.014 eV (0.6% of their mean size) from canonical CCSD(T) on average, and at most 0.04 eV (3%), and bound every complex a little too weakly. The local approximation can err more for a metal's oxo ions than for other species. On seven such reactions it was within 0.04 eV of canonical CCSD(T) for four, and off by 1.0, 2.2 and 2.3 powers of ten for the rest, the last being for HMnO₄'s pKa with no outer waters, which it puts at −2.0 against the canonical −4.3 (about 50% off).", "water": "With outer waters, a water molecule's chemical potential is the step from (H₂O)₁₂ to (H₂O)₁₃, by the means of about 16 searches of each. Without them, it's that of one molecule in the continuum, at 55.34 mol/L.", "properties": "Charges, spins and Wiberg's bond orders are of ωB97M-V's orbitals in SMD, in intrinsic atomic orbitals that are built on the free atoms' Hartree–Fock orbitals. The frontier levels are that calculation's too, where the lowest empty one is often a diffuse state, and the dipole is about the centre of mass.", "tests": "Of 464 species that were searched again with twice the starts, 13 came out over 14 kJ/mol lower with outer waters, which is 2.5 powers of ten in a constant, and 13 as much higher. The largest fall was 25 kJ/mol. Of 925 searches of outer waters on ions that had several, 1 ended over 25 kJ/mol above their middle one, or the lower of two. Such a stray is left out, but wouldn't be noticed in a complex with a ligand, which nearly always has only one. In 189 reactions with no outer waters, ωB97M-V/def2-QZVPPD was 2.9 kJ/mol from the main method on average (4.2% of their free energies' mean size). In 189 reactions with no outer waters, ωB97M-V by Psi4 was 0.9 kJ/mol from the main method on average (1.3% of their free energies' mean size).", "runs": "The runs below include those on rival forms, whose warnings needn't apply to the forms that are used."}, "results": [{"model": "with 12 outer waters", "equation": "[WO₄]²⁻ + HF ⇌ [WO₃F(OH)]²⁻", "known_error": "We found too few measured constants of this sort to check it. As a rough guide, this is the check of our binding constants. Against 553 binding constants that were measured, or follow from measured constants, ωB97M-V's values with 12 outer waters were 2.5 powers of ten off on average (50% of their mean size), with a mean error of +1.8.", "scatter": "Independent searches of one solute's outer waters scatter by about 6 kJ/mol, which here is a standard deviation of about 1.3 in the value.", "log₁₀ K of exchange": {"ωB97M-V": 1.3, "PBE0-D3(BJ)": -1.8, "r²SCAN-D4": -0.4, "CCSD(T)": -0.3}, "agreement": "The 4 methods differ in sign, and span 3.1, or 238% of ωB97M-V's value. They share the structures and the model of the water, whose errors aren't in that spread."}, {"model": "with no outer waters", "equation": "[WO₄]²⁻ + HF ⇌ [WO₃F(OH)]²⁻", "known_error": "We found too few measured constants of this sort to check it. As a rough guide, this is the check of our binding constants. Against 553 binding constants that were measured, or follow from measured constants, ωB97M-V's values with no outer waters were 9.3 powers of ten off on average (185% of their mean size), with a mean error of +9.3.", "log₁₀ K of exchange": {"ωB97M-V": 4.7, "PBE0-D3(BJ)": 3.6, "r²SCAN-D4": 5.5, "LC-ωPBE-D3(BJ)": 4.6, "CCSD(T)": 3.1}, "agreement": "The 5 methods agree in sign, and span 2.4, or 51% of ωB97M-V's value. They share the structures and the model of the water, whose errors aren't in that spread.", "in_another_continuum": {"ωB97M-V in C-PCM": 6.2}}], "free_energy's_parts_kJ_per_mol": {"ωB97M-V energy in a vacuum": -98.7, "ωB97M-V SMD solvation": 38.5, "B3LYP-D4 nuclear motion, with spin and symmetry": 33.5, "total with no outer waters": -26.6, "ωB97M-V change to the model with outer waters": 19.5, "total with 12 outer waters": -7.2}, "species": [{"species": "[WO₄]²⁻", "spin": "singlet", "coordination_number": 4, "shape": "tetrahedral", "bonds_to_the_centre": [{"donor": "O", "B3LYP-D4_lengths_Å": [1.795, 1.795, 1.795, 1.795], "ωB97M-V_bond_orders": [1.31, 1.31, 1.31, 1.31]}], "ωB97M-V_charges_e": {"W": 1.99, "O, on average": -1.0}, "ωB97M-V_levels_eV": {"highest filled": -9.658, "lowest empty": 1.085}, "ωB97M-V_dipole_D": 0.0, "ωB97M-V_SMD_solvation_energy_kJ_per_mol": -933.3, "CCSD_T1_diagnostic": 0.0237, "B3LYP-D4_zero_point_energy_kJ_per_mol": 28.0, "B3LYP-D4_symmetric_stretch_of_the_bonds_to_the_centre_cm⁻¹": 911, "symmetry_number": 12, "searched": {"relaxations by the learned potential": 528, "constitutions ranked by DFT": 23, "forms that DFT began to relax": 11}, "its_clusters_with_outer_waters": [{"hydrogen_bonds_given_to_the_outer_waters": 0, "hydrogen_bonds_taken_from_them": 8, "ωB97M-V_charge_on_them_e": -0.57, "B3LYP-D4_bonds_to_the_centre_Å": {"O": [1.791, 1.792, 1.795, 1.796]}, "ωB97M-V_chemical_potential_less_that_with_no_outer_waters_kJ_per_mol": -34.4}, {"hydrogen_bonds_given_to_the_outer_waters": 0, "hydrogen_bonds_taken_from_them": 8, "ωB97M-V_charge_on_them_e": -0.56, "B3LYP-D4_bonds_to_the_centre_Å": {"O": [1.782, 1.79, 1.794, 1.812]}, "ωB97M-V_chemical_potential_less_that_with_no_outer_waters_kJ_per_mol": -26.1}, {"hydrogen_bonds_given_to_the_outer_waters": 0, "hydrogen_bonds_taken_from_them": 9, "ωB97M-V_charge_on_them_e": -0.61, "B3LYP-D4_bonds_to_the_centre_Å": {"O": [1.78, 1.789, 1.802, 1.805]}, "ωB97M-V_chemical_potential_less_that_with_no_outer_waters_kJ_per_mol": -30.8}]}, {"species": "HF", "spin": "singlet", "most_positive_proton": {"on": "F", "ωB97M-V_charge_e": 0.511, "B3LYP-D4_bond_length_Å": 0.936}, "ωB97M-V_most_negative_donor's_charge_e": -0.51, "ωB97M-V_levels_eV": {"highest filled": -14.327, "lowest empty": 2.126}, "ωB97M-V_dipole_D": 2.17, "ωB97M-V_SMD_solvation_energy_kJ_per_mol": -17.9, "CCSD_T1_diagnostic": 0.01, "B3LYP-D4_zero_point_energy_kJ_per_mol": 23.4, "symmetry_number": 1, "searched": {"relaxations by the learned potential": 88, "constitutions ranked by DFT": 1, "forms that DFT began to relax": 1}, "its_clusters_with_outer_waters": [{"hydrogen_bonds_given_to_the_outer_waters": 1, "hydrogen_bonds_taken_from_them": 2, "ωB97M-V_charge_on_them_e": 0.17, "ωB97M-V_chemical_potential_less_that_with_no_outer_waters_kJ_per_mol": -12.1}, {"hydrogen_bonds_given_to_the_outer_waters": 1, "hydrogen_bonds_taken_from_them": 1, "ωB97M-V_charge_on_them_e": 0.16, "ωB97M-V_chemical_potential_less_that_with_no_outer_waters_kJ_per_mol": -9.1}, {"hydrogen_bonds_given_to_the_outer_waters": 1, "hydrogen_bonds_taken_from_them": 2, "ωB97M-V_charge_on_them_e": 0.17, "ωB97M-V_chemical_potential_less_that_with_no_outer_waters_kJ_per_mol": -8.6}]}, {"species": "[WO₃F(OH)]²⁻", "spin": "singlet", "coordination_number": 5, "shape": "distorted trigonal bipyramidal", "opposite_each_other": ["F and O"], "bonds_to_the_centre": [{"donor": "F", "B3LYP-D4_lengths_Å": [2.105], "ωB97M-V_bond_orders": [0.35]}, {"donor": "O", "B3LYP-D4_lengths_Å": [1.779, 1.78, 1.781], "ωB97M-V_bond_orders": [1.4, 1.4, 1.43]}, {"donor": "OH", "B3LYP-D4_lengths_Å": [2.006], "ωB97M-V_bond_orders": [0.63]}], "ωB97M-V_charges_e": {"W": 2.05, "F": -0.73, "O, on average": -0.92, "OH": -0.55}, "most_positive_proton": {"on": "O", "ωB97M-V_charge_e": 0.384, "B3LYP-D4_bond_length_Å": 0.97}, "ωB97M-V_levels_eV": {"highest filled": -9.617, "lowest empty": 1.055}, "ωB97M-V_dipole_D": 3.04, "ωB97M-V_SMD_solvation_energy_kJ_per_mol": -912.7, "CCSD_T1_diagnostic": 0.0228, "B3LYP-D4_zero_point_energy_kJ_per_mol": 61.4, "symmetry_number": 1, "searched": {"relaxations by the learned potential": 528, "constitutions ranked by DFT": 17, "forms that DFT began to relax": 16}, "other_forms": [{"form": "[WO₂F(OH)₃]²⁻", "spin": "singlet", "shape": "octahedral", "donors": {"F": 1, "OH": 3, "O": 2}, "free_energy_above_it_with_no_outer_waters_kJ_per_mol": {"ωB97M-V": 13.7, "PBE0-D3(BJ)": 21.6, "r²SCAN-D4": 14.2, "LC-ωPBE-D3(BJ)": 15.3}}, {"form": "[WO₃F(OH)(H₂O)]²⁻", "spin": "singlet", "shape": "octahedral", "donors": {"F": 1, "O": 3, "OH": 1, "H₂O": 1}, "free_energy_above_it_with_no_outer_waters_kJ_per_mol": {"ωB97M-V": 20.1, "PBE0-D3(BJ)": 25.1, "r²SCAN-D4": 18.2, "LC-ωPBE-D3(BJ)": 23.6}}], "B3LYP-D4_harmonic_wavenumbers_cm⁻¹": "100 199 245 264 290 343 351 394 445 546 785 797 820 913 3778", "B3LYP-D4_atoms_Å": "W 0.000 0.000 0.000; F 0.430 -1.983 -0.562; O 1.588 0.052 0.799; O -1.525 -1.090 0.714; O -0.807 1.431 0.689; O 0.139 0.448 -1.717; H -1.376 -2.021 0.486", "forms_compared_with_outer_waters": {"about": "Each is from its own search, and as DFT left it. Their free energies are by ωB97M-V and the learned potential's vibrations, and are unsure by about 10 kJ/mol. ", "forms": [{"form": "[WO₃F(OH)]²⁻", "spin": "singlet", "shape": "trigonal bipyramidal", "donors": {"F": 1, "O": 3, "OH": 1}, "free_energy_kJ_per_mol": 0}, {"form": "[WO₂F(OH)₃]²⁻", "spin": "singlet", "shape": "octahedral", "donors": {"F": 1, "OH": 3, "O": 2}, "free_energy_kJ_per_mol": 3}]}, "its_clusters_with_outer_waters": [{"hydrogen_bonds_given_to_the_outer_waters": 1, "hydrogen_bonds_taken_from_them": 9, "ωB97M-V_charge_on_them_e": -0.5, "B3LYP-D4_bonds_to_the_centre_Å": {"F": [2.2], "O": [1.77, 1.771, 1.781], "OH": [1.983]}, "ωB97M-V_chemical_potential_less_that_with_no_outer_waters_kJ_per_mol": -20.9}], "the_first_cluster's_B3LYP-D4_atoms_Å": "W 0.000 0.000 0.000; F 0.381 -1.768 -1.253; O 1.224 -0.685 1.081; O -1.792 -0.823 -0.210; O -0.685 1.315 0.987; O 0.752 0.898 -1.327; H -1.835 -1.757 -0.529; O -3.968 -0.474 1.411; H -4.533 0.161 0.946; H -3.189 -0.597 0.814; O -2.647 2.835 -0.211; H -1.947 2.328 0.267; H -3.003 2.179 -0.849; O -0.443 -1.363 -3.848; H -0.105 -1.529 -2.941; H -0.626 -0.394 -3.848; O 3.796 -0.796 0.095; H 3.607 -1.310 -0.723; H 2.911 -0.747 0.529; O -2.828 -2.645 -3.596; H -3.498 -1.970 -3.409; H -1.993 -2.132 -3.762; O 4.235 1.809 -0.667; H 4.101 0.866 -0.396; H 5.173 1.980 -0.501; O 2.865 -2.175 -2.142; H 1.934 -2.077 -1.830; H 3.034 -3.129 -2.132; O -0.972 1.351 -3.491; H -0.342 1.321 -2.736; H -1.844 1.202 -3.064; O -3.247 0.726 -1.963; H -2.793 0.081 -1.368; H -4.091 0.318 -2.208; O -1.767 -3.442 -1.144; H -0.841 -3.159 -1.280; H -2.203 -3.261 -2.010; O -1.133 4.603 -1.680; H -1.731 5.314 -1.953; H -1.704 3.981 -1.163; O -2.305 0.937 3.210; H -1.642 1.118 2.506; H -2.995 0.445 2.716"}], "run_times": ["a search by a learned potential (OrbMol-v2, with a cheap continuum), with single points by B3LYP-D4 in C-PCM water in PySCF, 4 runs (2 to 14 atoms): 18 to 91 s each on 8 vCPUs (AMD EPYC).", "relaxation of the likeliest forms by B3LYP-D4 in C-PCM water, in PySCF, 10 runs (2 to 10 atoms): 16 to 174 s each on 4 vCPUs (AMD EPYC).", "a search by a learned potential (OrbMol-v2, with a cheap continuum), with single points and forces by B3LYP-D4 in C-PCM water in PySCF, 2 runs (13 to 14 atoms): 115 to 142 s each on 8 vCPUs (AMD EPYC).", "a search by a learned potential (OrbMol-v2, with a cheap continuum and a closed-shell stand-in for the centre), with single points by B3LYP-D4 in C-PCM water in PySCF, 2 runs (13 to 14 atoms): 41 to 69 s each on 8 vCPUs (AMD EPYC, Intel Xeon).", "a search by a learned potential (OrbMol-v2, with a cheap continuum and a closed-shell stand-in for the centre), with single points and forces by B3LYP-D4 in C-PCM water in PySCF, 2 runs (13 to 14 atoms): 145 to 165 s each on 8 vCPUs (AMD EPYC).", "vibrations by B3LYP-D4 in C-PCM water, in PySCF, 6 runs (2 to 10 atoms): 5 to 254 s each on 4 vCPUs (AMD EPYC, Intel Xeon).", "def2-TZVPD single points in PySCF, in four functionals in SMD water, and in ωB97M-V also in C-PCM and a vacuum, 7 runs (2 to 10 atoms): 9 to 248 s each on 4 vCPUs (AMD EPYC).", "a search for forms with more bound waters by a learned potential (OrbMol-v2, with a cheap continuum), with single points by B3LYP-D4 in C-PCM water in PySCF, 2 runs (11 to 13 atoms): 35 to 37 s each on 8 vCPUs (AMD EPYC).", "a search of outer waters by a learned potential (OrbMol-v2, with a cheap continuum), 8 runs (38 to 46 atoms): 374 to 795 s each on 32 vCPUs (AMD EPYC, Intel Xeon).", "relaxation with outer waters by B3LYP-D4 in C-PCM water, in PySCF, 13 runs (38 to 46 atoms): 313 to 1,173 s each on 16 vCPUs (AMD EPYC, Intel Xeon).", "a search of outer waters by a learned potential (OrbMol-v2, with a cheap continuum), with a closed-shell stand-in for the centre, 5 runs (41 to 46 atoms): 392 to 963 s each on 32 vCPUs (AMD EPYC, Intel Xeon).", "vibrations with outer waters by B3LYP-D4 in C-PCM water, in PySCF, 7 runs (38 to 43 atoms): 856 to 1,827 s each on 32 vCPUs (AMD EPYC).", "def2-TZVPD single points in PySCF, in three functionals in SMD water, 5 runs (41 to 46 atoms): 569 to 832 s each on 16 vCPUs (AMD EPYC, Intel Xeon).", "def2-TZVPD single points in PySCF, in three functionals in SMD water, 3 runs (38 atoms): 551 to 857 s each on 8 vCPUs (AMD EPYC, Intel Xeon)."]}